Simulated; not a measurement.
{"formula": "SrHfO3", "space_group": "Cmcm", "property": "Seebeck coefficient against doping and temperature", "of": {"carriers": "electrons"}, "method": {"name": "Boltzmann equation at a constant relaxation time, on HSE06's bands with spin–orbit coupling, as our own script fitted them to its levels and r²SCAN's", "program": "The DFT code and BoltzTraP2 26.3.1", "known_error": "In our only tests with gaps over 1 eV in r²SCAN, on three oxides and TiCoSb, whose gaps reach 2.2 eV, it fell short of all 14 measured coefficients, typically by a third. Our checks add no k-points between the lines that a note describes, so a value can occasionally be off by several times what they show, above all where many bands cross near an edge, as in a supercell."}, "notes": ["Each mass is that of one parabolic band with as many electrons and the same conductivity or Seebeck coefficient.", "The values without an axis are for grains of all orientations side by side.", "While one sign of carrier conducts, the coefficient depends on how the relaxation time changes with energy, and not on its length. The second set of values has scattering in proportion to the density of states, which in doped crystals missed measurements by more, nearly always falling short, and sometimes had the wrong sign.", "Doping only moves the Fermi level in the static crystal's bands, which is crude at 10²¹ per cm³. Phonon drag and polarons are left out, and whether the crystal can be so doped or so heated isn't calculated.", "The remaining notes are on the crystal's structure and ground state.", "The gap in r²SCAN is typically 20 to 30% too narrow, by our tests."], "structure": {"cell": {"a": 8.13, "b": 8.225, "c": 8.183}, "sites": [["Sr", "4c", 0, 0.0065, 0.25], ["Sr", "4c", 0, 0.51, 0.25], ["Hf", "8d", 0.25, 0.25, 0], ["O", "8e", 0.2143, 0, 0], ["O", "8f", 0, 0.2832, 0.0434], ["O", "8g", 0.2053, 0.746, 0.25]], "relaxed_in": "r²SCAN", "starting_structure": "a calculated one from the Materials Project"}, "values": {"net_doping_per_cm3": [1e+18, 1e+19, 1e+20, 1e+21], "seebeck_coefficient_microvolt_per_K": {"300 K": [-447, -254, -96, -41], "600 K": [-549, -353, -175, -80], "900 K": [-621, -424, -240, -114]}, "seebeck_coefficient_with_scattering_by_density_of_states_microvolt_per_K": {"300 K": [-397, -207, -58, -10], "600 K": [-484, -288, -108, -25], "900 K": [-538, -341, -154, -43]}, "seebeck_coefficient_by_axis_microvolt_per_K": {"a": {"300 K": [-444, -251, -104, -54], "600 K": [-576, -381, -214, -102], "900 K": [-673, -476, -292, -142]}, "b": {"300 K": [-447, -254, -94, -38], "600 K": [-545, -349, -169, -76], "900 K": [-614, -417, -232, -110]}, "c": {"300 K": [-447, -254, -95, -36], "600 K": [-546, -349, -170, -71], "900 K": [-613, -416, -229, -102]}}, "conductivity_over_relaxation_time_1e18_per_ohm_m_s": {"300 K": [0.048, 0.48, 4.7, 38], "600 K": [0.046, 0.46, 4.5, 38], "900 K": [0.044, 0.44, 4.3, 38]}, "conductivity_over_relaxation_time_by_axis_1e18_per_ohm_m_s": {"a": {"300 K": [0.015, 0.15, 1.4, 24], "600 K": [0.015, 0.15, 1.6, 24], "900 K": [0.018, 0.18, 1.9, 25]}, "b": {"300 K": [0.064, 0.64, 6.3, 45], "600 K": [0.061, 0.61, 5.9, 45], "900 K": [0.056, 0.56, 5.4, 44]}, "c": {"300 K": [0.065, 0.65, 6.4, 45], "600 K": [0.062, 0.62, 6.0, 45], "900 K": [0.057, 0.57, 5.5, 44]}}, "fermi_level_above_the_conduction_band_bottom_eV": {"300 K": [-0.07, 0.0, 0.1, 0.37], "600 K": [-0.19, -0.07, 0.08, 0.36], "900 K": [-0.35, -0.17, 0.03, 0.34]}, "conductivity_mass_in_electron_masses": {"300 K": [0.58, 0.59, 0.6, 0.74], "600 K": [0.61, 0.61, 0.63, 0.74], "900 K": [0.64, 0.64, 0.66, 0.75]}, "seebeck_mass_in_electron_masses": {"300 K": [0.7, 0.7, 0.73, 1.4], "600 K": [0.77, 0.77, 0.83, 1.4], "900 K": [0.9, 0.9, 0.96, 1.4]}, "highest_power_factor_over_relaxation_time_1e10_W_per_m_K2_s": {"300 K": 6.4, "600 K": 24, "900 K": 49}, "doping_at_that_power_factor_per_cm3": {"300 K": 1e+21, "600 K": 1e+21, "900 K": 1e+21}, "seebeck_coefficient_at_that_power_factor_microvolt_per_K": {"300 K": -41, "600 K": -80, "900 K": -114}, "with_a_coefficient_of_at_least_100_microvolt_per_K": {"highest_power_factor_over_relaxation_time_1e10_W_per_m_K2_s": {"300 K": 4.4, "600 K": 19}, "doping_at_that_power_factor_per_cm3": {"300 K": 6e+19, "600 K": 5e+20}, "seebeck_coefficient_at_that_power_factor_microvolt_per_K": {"300 K": -126, "600 K": -101}}, "gap_of_these_bands_eV": 5.57}, "ground_state": {"method": "r²SCAN", "program": "dft", "energy_above_hull_meV_per_atom": 0, "magnetic_order": "none"}, "notes_on_the_results": {"notes": ["The bands are r²SCAN's, corrected by a fit to HSE06's own levels at 37 k-points. Near the edges the fit misses a point that is left out of it by about 7 meV, on average.", "The bands have a gap of 5.57 eV, against a gap of 4.54 eV in r²SCAN with spin–orbit coupling.", "Within 0.3 eV of their bottom, the conduction bands have minima at Γ (one valley) and at Γ (one valley, 0.18 eV higher).", "The sums count the calculated bands' states within 1.2 eV of the band edges, with BoltzTraP2's limit on the Fermi function's argument (fd._FD_XMAX) set to 60. For the second set, our script finds the mean squared velocity at each energy in bins of 0.005 meV, on up to eight randomly shifted k-meshes.", "BoltzTraP2 interpolated the bands from 593 k-points that symmetry leaves distinct, and misses further points near the edges by about 1 meV. The crystal's lattice planes lie up to 8.2 Å apart, so each k-point near a band edge was put on a line of 12 across the zone, at right angles to those planes. As a check, the sums were repeated with lines of half as many, and with a Fourier series that is smoother from one line to the next, each time with other random shifts. That changes the given tables of Seebeck coefficients and conductivities by 2% or less, with a coefficient's size taken as at least 86 μV/K and at most 500.", "The highest power factor is sought among the dopings of 10¹⁷ to 10²¹ per cm³ that give the coefficient the carriers' own sign, and leave the Fermi level within 0.5 eV of the gap. At 300, 600 and 900 K it is still rising at one of those limits. At 300 and 600 K its coefficient is under 100 μV/K in size, so the carriers' own conduction of heat would leave a poor thermoelectric."]}, "run_times": {"this_property": ["r²SCAN+SOC single point with band energies, 13 runs (20 atoms, 32 k-points): from 16 s (bands at 4 k-points) to 2.3 min (bands at 68 k-points) on 16 vCPUs, summing to 12 min.", "Gaussian-process model of a hybrid's correction to the bands, 3 runs: 1 to 2 s each on 4 vCPUs (AMD EPYC), summing to 4 s.", "HSE06+SOC single point with band energies, 4 runs (20 atoms, 16 k-points, light settings): from 79 s (bands at 6 k-points) to 1.8 min (bands at 9 k-points) on 32 vCPUs (AMD EPYC), summing to 6.2 min.", "BoltzTraP2, band interpolation and Boltzmann transport, 3 runs (20 atoms, 19 bands): from 26 s to 45 s (both of those: 593 irreducible k-points) on 4 vCPUs (AMD EPYC), summing to 1.9 min.", "BoltzTraP2, band interpolation and search for valleys (20 atoms, 19 bands, 193 irreducible k-points): 3 s on 4 vCPUs (AMD EPYC).", "Together these used 6.8 vCPU-hours."]}}